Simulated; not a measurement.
{"material": "amorphous In₈₀Si₂₀ oxide", "nominal_atomic_percent": {"In": 30.77, "O": 61.54, "Si": 7.69}, "how_its_cells_were_made": "The learned potential PET-MAD-S 1.6 cooled 6 melts of about 98 atoms (starting temperature 3200 to 3900 K) at 71 to 87 K/ps, with its pressure corrected to DFT's, to 45% of their starting temperature, and then to 300 K in a few ps. VASP, in r²SCAN+rVV10 without spin, then relaxed each glass's atoms and volume at 0 K. Springs kept the hot anions from pairing. So fast a quench leaves more disorder than a real glass has, and the composition may really crystallise or unmix.", "cell": "Number 3 of 6. One cell's values scatter about the glass's.", "atoms_in_the_cell": {"In": 30, "O": 61, "Si": 8}, "structure": {"method": "A learned potential's quench, last relaxed in r²SCAN+rVV10 by our DFT code.", "cubic_cell_side_angstrom": 10.837, "positions_angstrom": {"In": [[8.92, 7.83, 4.0], [2.89, 5.24, 1.96], [1.81, 7.86, 3.93], [1.66, 2.07, 0.8], [10.26, 4.28, 9.43], [5.68, 2.44, 3.52], [2.47, 9.79, 10.82], [2.52, 8.6, 7.38], [9.91, 2.74, 6.62], [8.57, 9.98, 7.35], [6.43, 10.45, 1.74], [4.77, 2.24, 0.29], [3.64, 1.28, 6.53], [9.42, 10.18, 0.02], [1.85, 6.47, 10.03], [8.61, 6.64, 7.43], [4.97, 4.15, 8.31], [5.88, 9.65, 5.06], [0.36, 10.43, 2.6], [7.2, 4.67, 0.85], [7.68, 1.86, 9.68], [0.24, 5.61, 5.66], [10.38, 5.29, 2.16], [7.63, 4.85, 4.39], [3.57, 4.53, 4.99], [0.96, 2.61, 3.89], [5.44, 6.94, 3.22], [9.02, 2.38, 1.82], [8.64, 0.17, 4.38], [3.51, 10.65, 3.18]], "O": [[8.89, 0.22, 9.07], [9.29, 9.56, 2.89], [6.74, 0.51, 3.68], [3.97, 2.44, 4.74], [1.91, 4.44, 3.71], [4.16, 10.61, 7.92], [5.94, 7.15, 10.17], [1.77, 4.35, 6.54], [4.56, 9.58, 10.46], [8.08, 2.53, 7.65], [6.59, 6.21, 7.54], [8.61, 4.26, 2.62], [3.41, 7.11, 0.63], [4.8, 0.92, 1.99], [7.92, 9.21, 5.29], [10.02, 1.34, 3.37], [5.56, 4.65, 3.97], [5.52, 2.53, 7.05], [7.42, 2.78, 5.13], [7.46, 6.65, 3.12], [0.43, 2.62, 8.18], [10.82, 6.77, 3.64], [3.43, 6.53, 3.57], [8.13, 0.79, 0.86], [4.36, 7.8, 7.66], [1.91, 1.13, 2.75], [4.44, 5.36, 6.64], [8.9, 6.17, 5.38], [5.82, 0.9, 9.78], [8.88, 6.02, 0.65], [5.3, 9.09, 2.99], [10.31, 3.75, 4.9], [6.15, 3.57, 9.95], [1.41, 10.28, 7.23], [3.95, 10.41, 5.19], [1.67, 7.23, 5.92], [8.86, 3.35, 10.6], [1.13, 5.84, 1.05], [9.96, 0.5, 6.13], [6.56, 2.85, 1.66], [1.5, 1.45, 5.64], [1.54, 4.5, 9.29], [4.01, 5.48, 9.64], [10.52, 6.38, 9.51], [8.31, 7.67, 9.49], [3.0, 1.0, 10.56], [3.2, 2.8, 8.06], [1.9, 8.41, 9.38], [3.28, 3.43, 1.11], [0.48, 0.12, 0.55], [2.16, 9.23, 2.28], [9.7, 8.32, 7.2], [5.59, 7.51, 5.36], [9.74, 4.83, 7.47], [10.23, 8.35, 0.42], [5.35, 5.65, 1.27], [7.37, 9.14, 0.46], [0.16, 3.21, 1.67], [6.49, 9.4, 8.74], [0.82, 9.83, 4.64], [7.03, 0.46, 6.43]], "Si": [[5.13, 10.37, 9.17], [5.25, 6.8, 6.8], [0.74, 0.02, 5.92], [6.89, 8.39, 9.96], [1.78, 3.56, 7.96], [6.96, 2.08, 6.55], [9.52, 7.15, 10.51], [4.68, 6.39, 10.79]]}}, "density": {"method": "The volume that VASP's r²SCAN+rVV10 gave after the learned potential's quench.", "known_error": "It was 4% from the measured density (root mean square) in 45 oxide glasses and dense films.", "g_per_cm3": 6.06}, "thermal_conductivity": {"method": "Calculated by the harmonic theory of Allen and Feldman, in r²SCAN+rVV10 without spin, by our plane-wave PAW DFT code. That relaxed the cell's atoms again at its volume, to 0.003 eV/Å, and found its force constants by perturbation theory, at 500 eV and Γ. They were interpolated to 4×4×4 wavevectors, with the long-ranged forces of the Born charges. A mode's diffusivity sums its couplings to the others by the heat flux, and we gave that sum's delta function a Gaussian's standard deviation of 1.1 meV, which is four spacings of the lower half of the modes. The modes have Bose–Einstein statistics, and the structure is frozen at every temperature. Anharmonicity, the long free paths of sound waves, any electrons' heat and a film's interfaces are left out.", "known_error": "It usually reads low, and it failed its check on films. For about 55 bulk oxide glasses at room temperature, it gave a median 0.8 of the measured value, and 0.65 to 1.1 for eight in ten. About a quarter of those were measured as diffusivities, which we multiplied by our own heat capacities. For 19 oxide and nitride films the median was 0.8 too, but that range was 0.5 to 1.6, and it predicted the changes between one laboratory's films no better than assuming none. In–Zn and In–Ga–Zn oxides read 0.45 to 0.75, and no oxide of Hf or Zr could be checked. Other temperatures are nearly unchecked, and the cold values can be much lower still, as Si₃N₄'s was at 100 K.", "at_300_k_w_per_m_k": 0.697, "along_x_y_and_z_at_300_k_w_per_m_k": [0.704, 0.752, 0.634], "by_temperature_w_per_m_k": {"100 K": 0.405, "150 K": 0.525, "200 K": 0.605, "250 K": 0.659, "300 K": 0.697, "400 K": 0.743, "500 K": 0.768, "600 K": 0.783}}, "dielectric_response": {"method": "Perturbation theory in r²SCAN+rVV10 by our DFT code, on a shifted 2×2×2 mesh, with the ions' part from the harmonic modes at Γ. One soft mode can dominate that part in a cell.", "known_error": "These weren't themselves checked against measurements. In 356 oxide cells both constants were a median 2% above those of a method in VASP, whose static constant erred by about 25% against measured oxides. That one was 1.6 to 1.8 times too high for five of nine films with much La or Zr, and only 0.4 to 0.6 of the four highest measured constants, those of Nb₂O₅, SrTa₂O₆, LaLuO₃ and a bismuth borate.", "electronic_dielectric_constant": 4.03, "static_dielectric_constant": 14.2, "mean_born_charges_e": {"In": 3.25, "O": -2.03, "Si": 3.28}}, "run_times": ["r²SCAN+rVV10 relaxation, perturbation theory with a field and Allen–Feldman sums in our DFT code (99 atoms): 582 s on 16 vCPUs (AMD EPYC)."]}